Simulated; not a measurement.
{"formula": "Tb3YN4", "space_group": "Cmmm", "property": "refractive index and optical absorption", "method": {"name": "r²SCAN by independent particles, moved to HSE06's gap, without excitons, local fields, phonons or spin–orbit coupling", "program": "our DFT code", "known_error": "We have no test with 4f electrons held in the core, and in our tests on 54 other crystals with direct gaps over 1.2 eV, it missed the refractive index measured below the gap by 3% on average."}, "notes": ["The onsets share the error of HSE06's gap. In our tests on six semiconductors with 4f electrons in the core, HSE06's gap was narrower than the measured one, mostly an edge of absorption, by 0.35 eV on average and by up to 0.6.", "The remaining notes are on the crystal's structure and ground state.", "Tb is calculated as trivalent, with its 4f electrons held in the core, so their moment and levels are left out. Its PAW file is pslibrary's, regenerated with an added f projector that was set by agreement with VASP."], "caution": "Some of these results are doubtful; see the notes after them.", "structure": {"cell": {"a": 6.956, "b": 9.838, "c": 3.478}, "sites": [["Tb", "2a", 0, 0, 0], ["Tb", "4f", 0.25, 0.25, 0.5], ["Y", "2b", 0.5, 0, 0], ["N", "4h", 0.2508, 0, 0.5], ["N", "4i", 0, 0.2504, 0]], "relaxed_in": "r²SCAN", "starting_structure": "a calculated one from the Alexandria database"}, "values": {"refractive_index_at_long_wavelengths": 3.12, "electronic_permittivity": 9.74, "refractive_index_at_589_nm": 2.89, "birefringence_at_long_wavelengths": 0.003, "birefringence_at_589_nm": 0.004, "abbe_number": null, "onset_of_direct_absorption_at_1_per_μm_eV": 1.14, "onset_above_band_gap_eV": 0.28, "onset_of_direct_absorption_at_10_per_μm_eV": 1.3, "direct_absorption_at_589_nm_per_μm": 21, "efficiency_of_an_ideal_solar_cell_0.5_μm_thick_by_direct_absorption_percent": 23.3}, "ground_state": {"method": "r²SCAN", "program": "our DFT code", "energy_above_hull_meV_per_atom": 0, "magnetic_order_without_4f_moments": "none"}, "notes_on_the_results": {"notes": ["Every transition is moved up by 0.49 eV, which makes the least direct gap 0.86 eV, as in HSE06. That is also its band gap.", "The transition across r²SCAN's least direct gap, at Γ, is weak: its Kane energy 2|p|²/m is 0.03 eV, as a mean over polarisations (0.05 along a, 0.00 along b and 0.05 along c). That is summed over the 3 transitions within about 0.03 eV of the lowest. The first transition at that point whose mean Kane energy is 1 eV or more lies 0.34 eV higher.", "The polarisations' onsets lie close together: their spread, from where one reaches 1 per μm to where all do, is 0.01 eV.", "Up to 8 eV, the mean ε₂, smoothed by 0.1 eV, has a peak of 6.4 at 1.6 eV.", "Light of 589 nm lies above the direct gap, so the index there is the real part of a complex one, which we haven't tested and which can change fast with the wavelength. The mean index doesn't rise from 656 nm to 486, where it is 3.02 and 2.71, so it has no Abbe number.", "Sunlight (AM1.5G) offers 52.1 mA/cm² above the band gap of 0.86 eV, of which a film 500 nm thick on a mirror, with no reflection at its front, absorbs 44.0. With only the radiative loss of a perfect absorber with that gap, a film's efficiency would be 23.3%. That is as uncertain as the absorption near the edge.", "The shift exceeds the gap that it corrects, so the strength of the absorption near the edge is uncertain. The 4f electrons of Tb are held in the core, so every transition from or to them is missing, and the real crystal can absorb light below these onsets.", "The remaining notes are on the crystal's structure and ground state.", "In r²SCAN, a gap as narrow as this crystal's is often half the real one, or less."]}, "run_times": {"this_property": ["Our DFT code, HSE06 single point with band energies (8 atoms, 128 k-points, bands at 3 k-points): 62 s on 16 vCPUs (Intel Xeon).", "Our DFT code, r²SCAN single point with independent-particle optics (8 atoms, 250 k-points, 78 bands, k·p interpolation between the k-points): 69 s on 4 vCPUs (Intel Xeon).", "Our DFT code, r²SCAN single point with independent-particle optics (8 atoms, 250 k-points, 1 k-point for the optics, 30 empty bands): 22 s on 4 vCPUs (Intel Xeon).", "Together these used 23 vCPU-minutes."]}}